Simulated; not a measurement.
{"formula": "MgH2", "space_group": "P4_2/mnm", "property": "relaxed structure and ground state", "method": {"name": "PBE", "program": "dft", "in_general": "The crystal is relaxed with density functional theory in a plane-wave PAW code, using PBE, a GGA functional, with spin. DFT starts from a learned potential's guess (PET-MAD or PET-OMat) where that lies near the starting structure, and from the starting structure too where the guess goes far. A few collinear magnetic orders are tried wherever a moment survives, and the relaxation keeps the starting symmetry unless such an order lowers it. All this is at 0 K, for perfectly ordered crystals, without zero-point energy, spin–orbit coupling, a Hubbard U or long-range dispersion forces."}, "structure": {"cell": {"a": 4.517, "c": 3.013}, "sites": [["Mg", "2a", 0, 0, 0], ["H", "4f", 0.3044, 0.3044, 0]], "relaxed_in": "PBE", "starting_structure": "a measured one from the Crystallography Open Database", "before_relaxation": {"space_group": "P4_2/mnm", "cell": {"a": 4.517, "c": 3.021}, "sites": [["Mg", "2a", 0, 0, 0], ["H", "4f", 0.306, 0.306, 0]]}}, "values": {"volume_Å3_per_atom": 10.24, "density_g_per_cm3": 1.42, "formation_energy_eV_per_atom": -0.181, "band_gap_eV": 3.72, "least_direct_gap_eV": 4.55, "magnetic_order": "none"}, "measured": ["Measured at an unlisted temperature: a = 4.517 Å and c = 3.021 Å (Ellinger et al., Journal of the American Chemical Society 77, 2647, 1955; COD 4124639). The relaxed volume is 0.3% smaller. In the measured cell, the relaxed fractional coordinates put every atom within 0.01 Å of its measured place."], "notes_on_the_results": {"notes": ["Relaxed MgH₂: space group P4_2/mnm, 6 atoms in the primitive cell, 10.24 Å³ per atom, 1.42 g/cm³", "Neighbours: Mg has 6 H (2 at 1.94 and 4 at 1.96 Å) [MgH₆ octahedron, angles 79 to 101°]. H has 3 Mg (1 at 1.94 and 2 at 1.96 Å). The shortest Mg–Mg distance is 3.01 Å.", "Formation energy: −0.181 eV per atom, from hcp Mg (space group P6_3/mmc) and H₂ molecules.", "Magnetism: no moments survive from a start with parallel spins.", "Band gap (PBE): 3.72 eV, indirect, from a point near k = (0.17, 0.14, 0.09) to a point near k = (0.4, 0.4, 0.5). The least direct gap is 4.55 eV, at a point near k = (0.36, 0.36, 0.5). Here k is in the reciprocal axes of the conventional cell."]}, "run_times": {"this_calculation": ["PBE single point, 2 runs (6 atoms): 1 s (144 k-points, spin-polarised) and 1 s (588 k-points) on 4 vCPUs (AMD EPYC).", "PBE relaxation (6 atoms, 144 k-points, 6 steps): 5 s on 4 vCPUs (Intel Xeon).", "PBE single point with band energies, 3 runs (6 atoms, 144 k-points): from 1 s (bands at 108 k-points) to 1 s (bands at 22 k-points) on 4 vCPUs (AMD EPYC), summing to 3 s.", "Together these used 40 vCPU-seconds."]}}